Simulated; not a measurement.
{"formula": "PrNiZn", "space_group": "P-62m", "property": "vacancy", "of": {"defect": "Pr vacancy", "charge": 0}, "method": {"name": "r²SCAN supercell, relaxed in a fixed cell", "program": "our DFT code", "known_error": "In 25 pure metals the vacancy's energy was 0.3 eV from the measured one on average and up to 1.1 eV off; no alloy or metallic compound was checked, and of magnetic compounds only two oxides, whose O vacancies were 0.3 and 0.9 eV too high."}, "notes": ["It is in a supercell of 54 atoms that repeats every 10.6 Å.", "The 4f electrons of Pr are held in the core, so their moments are left out, and their number can't change beside a vacancy.", "In the compound the chemical potential of Pr is at most its element's, and wherever it is lower, the vacancy costs less by as much.", "The remaining notes are on the crystal's structure and ground state.", "Pr is calculated as trivalent, with its 4f electrons held in the core, so their moment and levels are left out. Its PAW file is pslibrary's, regenerated with an added f projector that was set by agreement with VASP."], "values": {"formation_energy_with_its_atom_put_in_its_element_eV": 2.1, "the_same_with_no_atom_moved_eV": 3.47, "element_as": "double hcp Pr (space group P6_3/mmc)", "change_of_net_moment_without_4f_moments_muB": 0.0}, "structure": {"cell": {"a": 7.193, "c": 3.866}, "sites": [["Pr", "3f", 0.416, 0, 0], ["Ni", "1a", 0, 0, 0], ["Ni", "2d", "1/3", "2/3", 0.5], ["Zn", "3g", 0.7724, 0, 0.5]], "relaxed_in": "r²SCAN", "starting_structure": "a calculated one from the Materials Project"}, "ground_state": {"method": "r²SCAN", "program": "our DFT code", "energy_above_hull_meV_per_atom": 10, "magnetic_order_without_4f_moments": "none"}, "notes_on_the_results": {"notes": ["Relaxing moves the nearest atoms: 5 Ni by 0.99 to 1.79 Å inwards; 6 Zn by 0.03 Å inwards on average. The distances that shorten by 0.4 Å or more, to under 3.6 Å, are 2 Ni–Ni from 4.15 to 2.45 Å, 4 Ni–Ni from 4.58 to 2.45 Å, 2 Ni–Pr from 4.20 to 3.49 Å and 2 Ni–Ni from 3.87 to 2.78 Å.", "A learned potential (PET-OMat) gave DFT its first guess, and found no other low minimum by pushing the atoms around this vacancy. From the undistorted crystal, DFT reached the same energy."]}, "run_times": {"this_property": ["The learned potential PET-OMat, relaxations of a supercell with a vacancy (53 atoms, 1 defect position): 40 s on 16 vCPUs (AMD EPYC).", "Our DFT code, r²SCAN relaxation in a fixed cell, 3 runs (3×3×3 k-mesh): from 71 s (54 atoms, 4 steps) to 4.6 min (53 atoms, 16 steps) on 16 vCPUs (AMD EPYC), summing to 10 min.", "Our DFT code, r²SCAN single point, 7 runs: from 44 s (53 atoms, 3×3×3 k-mesh) to 3.2 min (53 atoms, 175 k-points) on 16 vCPUs (AMD EPYC), summing to 14 min.", "Our DFT code, r²SCAN single point (9 atoms, 162 k-points): 13 s on 4 vCPUs (AMD EPYC).", "Together these used 6.6 vCPU-hours.", "Its runs, timed or not, include those on the perfect crystal, but not any shared ones behind its element's energy."]}}